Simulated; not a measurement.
{"material": "amorphous Ge₄₆In₁₆Se₃₈", "family": "infrared chalcogenide glasses", "design": {"base": "Ge", "second": "In", "second_percent": 16, "third": "Se", "third_percent": 38, "fourth": null, "fourth_percent": 0}, "nominal_atomic_percent": {"Ge": 46.0, "In": 16.0, "Se": 38.0}, "method": "One cell of this glass, which learned potentials quenched from the melt and DFT then relaxed. One cell's values scatter about the glass's. The melts were cooled under a load, which was chosen to bring six trial glasses near their measured densities. So fast a quench leaves more disorder than a real glass has, and the composition may really crystallise or unmix. The cells were relaxed in r²SCAN+rVV10 at one k-point, without spin, first by VASP and then more tightly by our DFT code, which moved this cell's atoms by up to 1.16 Å. The density, the neighbours, the spectrum and HSE06's levels are our DFT code's, of the cells as it left them. The moduli, the formation energy and any dielectric constant are VASP's, of the cells as VASP had left them. A cell counts as relaxed if no force is over 0.15 eV/Å. A learned potential proposes how the ions follow a strain or a field, and directions in which it slides are pinned. That can leave one cell's modulus a fifth too high. The moduli are Voigt's averages, an upper bound. Neighbours are counted within 0.4 Å of the sum of their covalent radii but not across four-membered rings, and their means are over the atoms. The mean bond length averages each kind of bond's median. The formation energy is from the elements' crystals and molecules, whose runs had their own cutoff and k-meshes, with no correction. The electrons' responses are plain r²SCAN's. The spectrum is our DFT code's, of independent electrons on a 2×2×2 mesh, with the empty bands raised by HSE06's shift. Tauc's line is fitted where α is 100,000 to 400,000 per cm. The index is at 1550 nm, from that spectrum alone. The index leaves out the defects' absorption, below the Tauc gap or under 0.25 eV in r²SCAN. A nearly gapless cell's index can be a fifth from the others'. In plain r²SCAN this cell's gap is 0.33 eV at Γ, but 0.13 eV on the spectrum's mesh, so a gap at Γ overstates its band gap.", "check_against_measurements": {"summary": "Against measurements on chalcogenide films and glasses, this method's mean error, and its root-mean-square error in a change, were: density 3% low and 4% (32 cases, and 1 with no value); Young's modulus 14% low and 20% (32 cases); index 7% high and 11% (18 cases); dielectric constant κ 4% high and 24% (8 cases, and 2 with no value); Tauc gap 22% low and 29% (27 cases). Over amorphous materials of all sorts, they were 1% high and 2% for 50 bond lengths, and 1% high and 13% for 53 coordination numbers. Between like materials the Tauc gap did no better than predicting no change. There were too few cases to judge dielectric constant κ. No formation energy or thermal conductivity was compared. The check didn't have our DFT code's relaxation, spectra and levels, so the errors with those are untested.", "properties": {"density": {"bar": "met", "least_change_taken_as_resolved": "10%"}, "Young's modulus": {"bar": "missed, with an error in a change of 20%, against a bar of 13% and 44% for predicting no change", "least_change_taken_as_resolved": "22%"}, "refractive index": {"bar": "missed, with an error in a change of 11%, against a bar of 3.5% and 22% for predicting no change", "least_change_taken_as_resolved": "13%"}, "mean bond length": {"bar": "missed, with an error in a change of 2.7% among films, against a bar of 2% and 22% for predicting no change", "least_change_taken_as_resolved": "4%"}, "mean coordination number": {"bar": "missed, with an error in a change of 13% (15% among films), against a bar of 10% and 69% for predicting no change", "least_change_taken_as_resolved": "17%"}}, "failed": {"Tauc gap, between like materials": "an error in a change of 29%, against a bar of 9% and 24% for predicting no change"}}, "atoms_in_the_cell": {"Ge": 46, "In": 16, "Se": 38}, "density_g_per_cm3": 5.409, "youngs_modulus_gpa": null, "mean_coordination": 3.56, "mean_bond_length_angstrom": 2.579, "formation_energy_ev_per_atom": -0.179, "refractive_index": 4.1, "tauc_gap_ev": 0.488, "bulk_modulus_gpa": null, "shear_modulus_gpa": null, "hse06_gap_between_levels_at_gamma_ev": 0.51, "failures": ["It gave no response to a field. As VASP had left it, its gap in r²SCAN is under 0.25 eV, which is too narrow for a finite field."], "structure_from_the_learned_potential": {"cubic_cell_side_angstrom": 13.613, "positions_angstrom": {"Ge": [[1.865, 2.365, 5.38], [0.148, 6.241, 11.982], [3.093, 7.167, 3.199], [1.691, 11.276, 10.522], [0.332, 1.219, 3.846], [7.746, 0.101, 13.181], [6.519, 5.596, 4.007], [9.923, 5.459, 8.351], [0.81, 0.908, 13.36], [12.154, 10.314, 2.151], [6.615, 2.015, 12.156], [8.14, 3.851, 12.664], [3.957, 2.947, 4.244], [4.348, 5.035, 2.99], [7.233, 7.581, 7.268], [12.59, 9.457, 10.22], [13.298, 12.279, 7.539], [5.629, 2.499, 6.036], [9.799, 3.16, 0.825], [4.57, 2.46, 13.52], [2.816, 0.876, 7.202], [0.3, 10.183, 0.31], [3.454, 12.909, 11.255], [9.884, 5.317, 2.047], [5.618, 12.428, 10.224], [3.201, 3.307, 10.065], [12.205, 8.877, 5.75], [0.456, 8.655, 12.015], [4.119, 1.511, 2.203], [7.718, 6.422, 2.064], [2.073, 5.605, 13.516], [7.952, 0.307, 2.097], [4.603, 2.158, 8.341], [0.954, 3.861, 9.21], [2.844, 1.615, 11.934], [13.378, 9.775, 7.878], [1.295, 4.309, 6.8], [6.727, 5.753, 13.543], [6.314, 1.101, 9.816], [4.427, 4.892, 0.457], [9.561, 8.676, 7.961], [1.86, 0.478, 2.007], [7.603, 3.926, 5.559], [5.738, 13.612, 5.403], [6.47, 11.738, 12.439], [9.369, 12.277, 3.439]], "In": [[11.677, 1.152, 0.272], [7.504, 9.67, 0.028], [9.237, 12.445, 7.576], [5.447, 11.021, 8.038], [12.714, 12.902, 5.031], [3.208, 7.129, 9.363], [10.549, 2.079, 9.696], [10.628, 8.34, 3.37], [10.757, 11.259, 10.901], [10.164, 2.991, 5.096], [0.8, 4.613, 3.391], [10.071, 7.777, 12.596], [2.178, 7.475, 5.707], [12.219, 4.14, 12.84], [2.78, 10.433, 1.016], [4.877, 10.199, 4.153]], "Se": [[11.274, 3.49, 7.481], [1.06, 3.548, 0.716], [8.566, 10.524, 9.415], [7.434, 7.516, 12.038], [2.146, 9.277, 7.645], [2.365, 12.025, 3.084], [2.787, 9.046, 11.536], [10.434, 5.715, 4.321], [5.928, 7.573, 5.258], [11.494, 12.709, 2.156], [5.557, 8.457, 8.822], [10.084, 10.198, 6.02], [13.529, 10.403, 4.316], [7.428, 5.127, 7.74], [11.469, 13.098, 8.907], [0.116, 12.129, 12.424], [8.269, 1.278, 8.416], [10.103, 0.219, 5.277], [4.508, 8.604, 1.78], [1.22, 0.104, 8.777], [3.428, 5.472, 7.014], [5.661, 13.225, 2.887], [9.674, 4.403, 10.803], [13.093, 2.59, 10.631], [3.722, 12.453, 6.237], [11.235, 7.449, 10.368], [7.13, 11.675, 5.995], [7.907, 2.655, 2.515], [12.217, 2.808, 3.26], [4.392, 5.211, 10.813], [1.164, 7.055, 1.778], [8.015, 8.782, 2.481], [0.659, 6.22, 9.607], [11.439, 6.799, 0.981], [13.516, 6.084, 5.906], [10.125, 10.292, 13.334], [9.924, 0.154, 11.951], [4.363, 12.337, 13.503]]}}, "structure_relaxed_by_dft": {"cubic_cell_side_angstrom": 13.592, "positions_angstrom": {"Ge": [[1.863, 2.275, 5.448], [0.34, 6.24, 12.094], [3.202, 7.418, 3.465], [1.706, 11.362, 10.418], [0.478, 1.083, 3.844], [7.785, 0.113, 13.065], [6.455, 5.593, 4.083], [9.926, 5.347, 8.388], [0.832, 0.916, 13.318], [12.245, 10.318, 2.099], [6.615, 2.052, 12.141], [8.142, 3.874, 12.684], [3.87, 2.968, 4.21], [4.23, 5.151, 3.107], [7.246, 7.571, 7.359], [12.535, 9.509, 10.238], [13.276, 12.219, 7.526], [5.551, 2.496, 5.977], [9.463, 2.971, 1.024], [4.589, 2.481, 13.53], [2.848, 0.835, 7.235], [0.427, 10.305, 0.266], [3.484, 12.966, 11.189], [9.767, 5.147, 2.096], [5.626, 12.494, 10.099], [3.208, 3.333, 10.082], [12.116, 8.826, 5.725], [0.43, 8.699, 12.004], [4.112, 1.47, 2.204], [7.726, 6.405, 2.162], [2.264, 5.757, 0.036], [7.886, 0.32, 2.022], [4.587, 2.217, 8.311], [0.912, 3.795, 9.303], [2.899, 1.653, 11.929], [13.301, 9.72, 7.892], [1.105, 4.154, 6.878], [6.763, 5.762, 13.591], [6.314, 1.187, 9.778], [4.51, 4.899, 0.584], [9.621, 8.693, 7.907], [1.92, 0.344, 1.936], [7.568, 3.899, 5.605], [5.691, 13.551, 5.331], [6.542, 11.717, 12.259], [9.423, 12.236, 3.233]], "In": [[11.82, 1.604, 0.723], [7.261, 9.593, 0.04], [9.164, 12.426, 7.468], [5.403, 11.016, 7.969], [12.736, 12.785, 4.99], [3.122, 7.066, 9.231], [10.494, 1.967, 9.831], [10.921, 8.141, 3.185], [10.703, 11.313, 10.928], [10.122, 2.896, 5.122], [13.505, 5.406, 3.234], [9.997, 7.791, 12.58], [1.833, 7.247, 5.704], [12.493, 4.1, 12.95], [3.022, 10.265, 0.64], [4.605, 9.926, 4.0]], "Se": [[11.195, 3.33, 7.546], [1.281, 3.76, 1.0], [8.573, 10.531, 9.332], [7.389, 7.464, 12.008], [2.065, 9.137, 7.615], [2.401, 11.804, 2.847], [2.765, 9.126, 11.437], [10.501, 5.486, 4.332], [5.959, 7.57, 5.337], [11.539, 12.7, 1.98], [5.488, 8.509, 8.842], [10.021, 10.154, 5.84], [13.565, 10.294, 4.291], [7.375, 5.085, 7.803], [11.395, 13.039, 8.799], [0.103, 12.257, 12.318], [8.271, 1.327, 8.39], [10.096, 0.135, 5.172], [5.096, 8.915, 1.375], [1.15, 0.166, 8.732], [3.272, 5.32, 7.026], [5.597, 13.105, 2.879], [9.79, 4.368, 10.928], [13.097, 2.464, 10.714], [3.657, 12.402, 6.158], [11.128, 7.53, 10.316], [7.063, 11.607, 5.951], [7.484, 2.642, 2.512], [12.367, 2.666, 3.325], [4.368, 5.263, 10.787], [1.596, 7.557, 1.62], [8.323, 8.694, 2.478], [0.579, 6.149, 9.697], [11.37, 6.492, 0.858], [13.206, 5.952, 6.35], [9.965, 10.286, 13.301], [10.041, 0.214, 12.012], [4.453, 12.414, 13.376]]}}, "structure_as_vasp_had_left_it": {"cubic_cell_side_angstrom": 13.615, "positions_angstrom": {"Ge": [[1.88, 2.318, 5.435], [0.246, 6.233, 12.054], [3.196, 7.473, 3.393], [1.673, 11.362, 10.495], [0.464, 1.144, 3.85], [7.815, 0.121, 13.099], [6.453, 5.622, 4.065], [9.944, 5.39, 8.389], [0.798, 0.867, 13.311], [12.291, 10.271, 2.215], [6.636, 2.056, 12.175], [8.141, 3.903, 12.709], [3.926, 2.958, 4.221], [4.219, 5.158, 3.109], [7.233, 7.61, 7.344], [12.546, 9.549, 10.257], [13.292, 12.279, 7.512], [5.604, 2.509, 6.001], [9.482, 2.994, 1.013], [4.575, 2.485, 13.515], [2.857, 0.879, 7.242], [0.436, 10.12, 0.377], [3.473, 12.984, 11.198], [9.76, 5.178, 2.089], [5.624, 12.525, 10.121], [3.19, 3.339, 10.086], [12.168, 8.86, 5.753], [0.41, 8.678, 12.007], [4.131, 1.487, 2.191], [7.708, 6.434, 2.134], [2.206, 5.786, 13.601], [7.924, 0.319, 2.035], [4.612, 2.244, 8.335], [0.891, 3.807, 9.282], [2.863, 1.653, 11.919], [13.341, 9.772, 7.912], [1.116, 4.185, 6.862], [6.73, 5.789, 13.587], [6.326, 1.201, 9.815], [4.474, 4.912, 0.577], [9.611, 8.711, 7.935], [1.904, 0.402, 1.932], [7.596, 3.943, 5.58], [5.723, 13.581, 5.344], [6.559, 11.748, 12.279], [9.405, 12.208, 3.282]], "In": [[11.811, 1.537, 0.75], [7.254, 9.613, 0.047], [9.197, 12.447, 7.484], [5.416, 11.047, 7.987], [12.729, 12.854, 4.963], [3.135, 7.077, 9.262], [10.527, 2.0, 9.806], [10.908, 8.116, 3.225], [10.728, 11.357, 10.986], [10.149, 2.923, 5.082], [0.897, 4.81, 3.387], [9.999, 7.828, 12.614], [1.926, 7.333, 5.726], [12.361, 4.088, 12.937], [3.044, 10.315, 0.645], [4.571, 10.058, 4.034]], "Se": [[11.214, 3.387, 7.529], [1.255, 3.686, 0.742], [8.586, 10.569, 9.36], [7.395, 7.496, 12.006], [2.086, 9.204, 7.68], [2.361, 11.861, 2.823], [2.756, 9.129, 11.486], [10.48, 5.589, 4.315], [5.947, 7.608, 5.312], [11.554, 12.633, 2.033], [5.492, 8.524, 8.859], [10.053, 10.17, 5.866], [0.004, 10.345, 4.355], [7.395, 5.13, 7.784], [11.429, 13.078, 8.825], [0.12, 12.163, 12.473], [8.28, 1.33, 8.41], [10.102, 0.124, 5.184], [5.081, 8.918, 1.431], [1.185, 0.13, 8.748], [3.294, 5.341, 7.047], [5.614, 13.136, 2.884], [9.782, 4.395, 10.93], [13.103, 2.484, 10.709], [3.676, 12.463, 6.17], [11.145, 7.559, 10.339], [7.079, 11.619, 5.955], [7.48, 2.649, 2.489], [12.396, 2.791, 3.369], [4.339, 5.263, 10.844], [1.278, 7.317, 1.847], [8.321, 8.724, 2.5], [0.572, 6.173, 9.662], [11.365, 6.527, 0.859], [13.286, 5.962, 6.161], [9.974, 10.32, 13.358], [10.061, 0.233, 12.032], [4.455, 12.447, 13.394]]}}, "notes_on_the_results": {"why_null": "Values of youngs_modulus_gpa, bulk_modulus_gpa and shear_modulus_gpa that aren't known to be sound are left out."}, "run_times": ["melt and quench on a learned NEP in LAMMPS, and an anneal on PET-MAD-S 1.6, 6 runs (100 atoms): 1,001 to 1,345 s each on 4 vCPUs (AMD EPYC).", "r²SCAN+rVV10 relaxation in our DFT code, 6 runs (100 atoms): 80 to 201 s each on 8 vCPUs (AMD EPYC, Intel Xeon).", "r²SCAN optical spectrum and HSE06 levels in our DFT code, 6 runs (100 atoms): 96 to 176 s each on 16 vCPUs (AMD EPYC, Intel Xeon)."]}